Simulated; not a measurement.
{"formula": "Y3Sc2Al3O12", "space_group": "Ia-3d", "property": "the gap in a hybrid that is tuned to an exact condition in this crystal", "method": {"name": "an optimally tuned hybrid, starting from the crystal as relaxed in r²SCAN", "program": "Our DFT code; Quantum ESPRESSO 7.5 and the patched development version 8.0dev_s227 for the tuning; Wannier90 4.0.3", "run_in": "an optimally tuned hybrid with spin–orbit coupling", "in_general": "It is a PBE-based variant of Wing et al.'s hybrid (arXiv:2012.03278). Exact exchange has a share 1/ε∞ at long range. At short range it is tuned until removing an electron from a valence Wannier function costs its level's depth. Elements beyond Ni bring spin–orbit coupling. On 16 simple solids' measured cells, ours missed measured gaps by 0.13 eV on average, 0.4 at worst, allowing for omitted zero-point motion. Quantum ESPRESSO gives the energies, Wannier90 the function, pydefect the images' term and our DFT code the bands. Our own scripts find the share and the function's level and spread, and take spin–orbit coupling and off-mesh edges from a simpler hybrid.", "caveats": ["With r²SCAN's permittivity in place of a hybrid's, this version's gaps lay 0.1 eV under the published method's on average in 16 solids, and 0.3 eV under at most."]}, "notes": ["The crystal as relaxed in r²SCAN was calculated, with no atom moved, in a hybrid based on PBE whose share of exact exchange changes smoothly with the distance between electrons, from one value to another, and is half-way at 1.3 Å. That distance, set by a range parameter of 0.2 per bohr, is held fixed. Quantum ESPRESSO and Wannier90 tuned the share, and our DFT code gave the bands.", "The share at short range was tuned on a Wannier function of the topmost isolated valence bands (36 per formula unit), the one whose mean level was highest in a first trial. Its centre is at O, and its spread is 1.09 Å².", "This is the gap of a rigid lattice. Zero-point motion narrows MgO's by 0.5 eV and LiF's by 1.2 (Miglio et al., arXiv:2011.12765; Engel et al., arXiv:2205.04265)."], "structure": {"cell": {"a": 12.333}, "sites": [["Y", "24c", 0.125, 0, 0.25], ["Sc", "16a", 0, 0, 0], ["Al", "24d", 0.375, 0, 0.25], ["O", "96h", 0.0315, 0.0568, 0.6568]], "relaxed_in": "r²SCAN", "starting_structure": "a calculated one from the Materials Project"}, "values": {"band_gap_by_the_optimally_tuned_hybrid_in_eV": 7.27, "excess_of_the_least_direct_gap_over_the_band_gap_by_the_optimally_tuned_hybrid_in_eV": 0, "tuned_share_of_exact_exchange_at_short_range_in_%": 30.8, "spread_of_the_Wannier_function_that_it's_tuned_on_in_Å²": 1.09}, "notes_on_the_results": {"notes": ["At long range the share is 27.3%, the inverse of the electronic permittivity, which by perturbation theory in r²SCAN is 3.66.", "In exact theory, taking an electron out of the highest filled level costs just that level's depth. A solid's bands are too spread out to show whether a hybrid obeys this, so it is asked of the function. In a cell of 80 atoms, with 0.58 eV added for the hole's periodic images, taking the electron out cost 0.16 eV more than the depth at a share of 27%, and 0.01 eV less than the depth at a share of 31%. A straight line through those gives the tuned share, 30.8%. An error of a tenth in the images' term would move that by 1.4 points.", "Band gap in the tuned hybrid, with spin–orbit coupling: 7.27 eV, direct, at Γ. Without the coupling the band gap is the same."]}, "run_times": {"this_calculation": ["Our DFT code, r²SCAN DFPT permittivity and Born charges with their ground state (80 atoms, 3×3×3 k-mesh, further k-points of its own for the field's response): 57 s on 16 vCPUs (AMD EPYC).", "pydefect, image-charge correction: 2 s on 4 vCPUs (Intel Xeon).", "Our DFT code, PBE-based global hybrid single point with band energies (80 atoms, 2×2×2 k-mesh, bands at 1 k-point): 2.1 min on 32 vCPUs (AMD EPYC).", "Our DFT code, range-separated hybrid single point (80 atoms, 2×2×2 k-mesh): 2.4 min on 32 vCPUs (AMD EPYC).", "Our DFT code, r²SCAN+SOC single point with band energies (80 atoms, 2×2×2 k-mesh, with a search for the band edges over many further k-points): 59 s on 16 vCPUs (AMD EPYC).", "Our DFT code, PBE-based global hybrid+SOC single point (80 atoms, 2×2×2 k-mesh): 60 min on 32 vCPUs (AMD EPYC)."]}}